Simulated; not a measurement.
{"formula": "CaIrF6", "space_group": "R-3", "property": "magnetic ground state among collinear orders", "method": {"name": "r²SCAN", "program": "The DFT code, and the DFT code for spin–orbit coupling, in r²SCAN's locally collinear form", "known_error": "On insulators without a U in our tests, it told rightly whether a magnet has a net moment or is an antiferromagnet in 124 of 135, missed measured ordered moments by 0.4 μB on average, and gave an order to 9 of 22 that really have none. Its competing phases and elements may have used one too. Put on one zero, their energies agreed within 0.13 meV per atom in nine of ten, but about one magnetic run in fifty ended in another state."}, "notes": ["The moments are spins alone, and a site's is that within a sphere whose radius is about 0.4 of its atom's shortest bond. That holds only a third to three quarters of a 4d or 5d ion's spin.", "The values with spin–orbit coupling rest on a further run, with no atom moved and the spins started along c. All the others leave it out.", "The magnetic orders were compared without spin–orbit coupling, which is strong on Ir, and can change which is lowest."], "caution": "Some of these results are doubtful; see the notes after them.", "values": {"magnetic_order": "ferromagnetic", "kind_of_order_is_decided_in_this_method": false, "net_moment_μB_per_formula_unit": 1.0, "magnetisation_T": 0.097, "site_moments_μB": {"Ir": 0.52, "F": 0.04}, "with_spin_orbit": {"sizes_of_spin_moments_μB": {"Ir": 0.09}, "net_spin_moment_μB_per_formula_unit": 0.17}, "without_it_on_the_same_k_points": {"sizes_of_spin_moments_μB": {"Ir": 0.53}, "net_spin_moment_μB_per_formula_unit": 1.0}, "list_of_orders": [{"order": "parallel spins", "energy_meV_per_magnetic_atom": 0}, {"order": "spins opposed in 2/3 of the Ir–Ir pairs at 5.29 Å and 1/3 at 5.80 Å", "energy_meV_per_magnetic_atom": 0.1}, {"order": "spins opposed in 2/3 of the Ir–Ir pairs at 5.29 Å and 2/3 at 5.80 Å", "energy_meV_per_magnetic_atom": 0.2}, {"order": "spins opposed in none of the Ir–Ir pairs at 5.29 Å and all at 5.80 Å", "energy_meV_per_magnetic_atom": 0.3}]}, "structure": {"cell": {"a": 5.29, "c": 14.804}, "sites": [["Ca", "3a", 0, 0, 0], ["Ir", "3b", 0, 0, 0.5], ["F", "18f", 0.0325, 0.3752, 0.2441]], "relaxed_in": "r²SCAN", "starting_structure": "a calculated one, made by putting other elements into a structure from the Materials Project or the Crystallography Open Database and relaxing it with the learned potential PET-OMat"}, "ground_state": {"method": "r²SCAN", "program": "The DFT code, and the DFT code for spin–orbit coupling, in r²SCAN's locally collinear form", "energy_above_hull_meV_per_atom": 0}, "notes_on_the_results": {"notes": ["By their coarse meshes of k-points, the list's energies can be several meV off.", "The lowest orders that were compared lie within 1 meV per magnetic atom of each other, so in this method the crystal would order only below about 10 K, if at all, unless other pairs of spins couple more strongly.", "The magnetic order is undecided, since the lowest states are too close to rank with confidence. One of them has opposed spins and no net moment, and the values are for another.", "This is the lowest state found from five collinear starts. The list's distances and energies, per Ir, are from rougher runs with fewer k-points, on the structure relaxed from parallel spins. With the full k-points, and relaxed only where that promised a gain, the best other state lies 0.1 meV per Ir higher. The gap depends on the order: in r²SCAN and on the same k-points, another state, with opposed spins and no net moment, has a gap that is 0.09 eV wider. The list leaves out the state without moments, which lies at +314.", "Without a U, the gap in r²SCAN of a compound with moments on an open d shell can be several times too narrow.", "The two runs' gaps are 0.73 eV with the coupling and 0.49 eV without it, and the gap that is given adds that change to the ground state's own.", "With spin–orbit coupling, Ir's spin density can point many ways within each atom, and r²SCAN has no unique form for that. The run with it takes the locally collinear form, which follows the spin's direction at each point. The gap and Ir's spin can depend strongly on that choice, and on the code. The projected form, which is the DFT code's default and takes only the spin along one axis, tends to give narrower gaps, and the multicollinear form wider ones. None is known to be the most accurate.", "The integral of the spin density's size, whatever its direction, is 1.08 μB per formula unit with the coupling and 1.08 without it."]}}